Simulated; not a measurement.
{"material": "amorphous AlSmO₃ on Si", "family": "amorphous insulators on silicon, germanium and other cubic channels", "design": {"channel": "Si", "host": "Al", "guest": "Sm", "share": 0.5, "nitrogen": 0}, "what": "one periodic stack of amorphous AlSmO₃ and Si(001), with two interfaces", "formula": "Al24Sm24O88Si88", "method": "A stack is periodic, with two abrupt interfaces on Si(001), and has no native oxide, interlayer, hydrogen or fixed charge. The insulator has just enough extra anions to take the electrons of the faces' cut bonds. The insulator was melted and quenched between the faces by the learned potential PET-MAD, with every mass set to 25 u, under restraints that keep the channel whole, its back bonds free of anions, the anions apart and the film unpolarised. Then r²SCAN relaxed it for up to about eight steps at one k-point, with the channel's inner planes held, and lined up the two sides by the potentials at their atoms. The insulator's edges are medians over 6 cells of the glass alone, which PET-MAD quenched and r²SCAN relaxed. They are from PBE0 with 1/ε∞ of exact exchange, in one snapshot of PET-MAD's zero-point and 300 K vibrations. The channel's edges are HSE06's at r²SCAN's lattice, with the valence edge raised as spin–orbit coupling raises r²SCAN's. The code is our DFT code, but for the channel's lattice and spin–orbit shift and the glass's ε∞, which are VASP's.", "check_against_measurements": {"summary": "This method failed its check, against internal photoemission from one group on 12 channels and photoemission from seven groups on silicon. Between channels, a change in the insulator's conduction edge over the channel's valence edge was 0.68 eV off (root mean square), where 0.5 was allowed and predicting no change gives 0.70. A change of insulator was 0.69 eV off for electrons, against 0.64, and 0.87 for holes, against 0.92. Without silica, both were about twice as far off as predicting no change. Against internal photoemission, the conduction edges of insulators other than silica lay 0.5 eV too low on silicon, on average, and 0.5 eV too high on germanium. Barriers for holes were 0.7 eV too high on average, and Al₂O₃'s and HfO₂'s on silicon 0.9 to 2.3 eV too high. Nine of the alloy channels weren't compared, SiGe among them. The channel's gap, which the barrier for electrons subtracts, is unchecked, as are the density, the permittivity and the bonds.", "properties": {}}, "known_limit": "Where our DFT code holds a lanthanide's 4f shell in the core, it uses pslibrary's PAW files with an added f projector. That projector was set by agreement with VASP, so a repeat in VASP isn't wholly independent.", "caveats": ["The potential feels no long-range field, and it sets where the ions near the interface end up, and so the interface's dipole. Melting eight pairs again in r²SCAN moved their mean barriers by up to 0.7 eV, and the standard errors leave that out.", "A stack has a gap if r²SCAN gives it over 0.3 eV at its one k-point. The others are averaged in, and the mean is unsound if they are the majority.", "The learned potential treated Sm as Y. DFT has Sm with its 4f shell in the core, so the edges leave out any 4f levels.", "By our own rule, a cell is partly crystallised if its cations' strongest Bragg peak is over half a perfect crystal's. Glassy ones have 0.15 to 0.4 of it, and some lie between.", "The hybrid's gaps of these glasses can miss those of real films by about 2 eV either way. Silica's is 9.9 eV against a measured 8.9 (Afanas'ev and Stesmans, 2000)."], "against_photoemission": "This very pair wasn't compared. In the check's Al₂O₃ on Si, the insulator's conduction edge over the channel's valence edge is 1.37 eV below the median of 4 series of measurements (whose values span 0.6 eV), and the barrier for holes is 1.87 eV above the median of 6 series of measurements (whose values span 1.0 eV). In the check's Al₂Hf₂O₇ on Si, the insulator's conduction edge over the channel's valence edge is 0.76 eV below one group's measured value, and the barrier for holes is 1.77 eV above one group's measured value. In the check's AlLaO₃ on Si, the insulator's conduction edge over the channel's valence edge is within 0.1 eV of one group's measured value, and the barrier for holes is 0.36 eV above what follows from that group's gap of the insulator. This design may miss by another amount.", "this_stack": {"electron_barrier_ev": 2.008, "hole_barrier_ev": 3.102, "r2scan_gap_at_one_k_point_ev": 1.275}, "mean_of_all_stacks": {"electron_barrier_ev": 2.06, "hole_barrier_ev": 3.05, "percent_with_a_gap": 90.0}, "partly_crystallised": false, "strongest_bragg_peak_of_the_cations": 0.21, "mean_atom_of_the_channel_faces": {"bonds_to_insulator_anions": 2.0, "bonds_to_insulator_cations": 0.0, "bonds_along_the_face": 0.0, "share_with_under_four_bonds": 0.0}, "largest_force_left_ev_angstrom": 0.198, "quench_ps": 13.8, "structure_from_learned_potential": {"lattice_angstrom": [[10.88, 0.0, 0.0], [0.0, 10.88, 0.0], [0.0, 0.0, 31.328]], "sites_fractional": [["Si", 0.033, 0.013, 0.4301], ["Si", 0.2401, 0.2212, 0.435], ["Si", 0.0247, 0.5358, 0.4391], ["Si", 0.2312, 0.7507, 0.4358], ["Si", 0.5245, 0.0277, 0.4364], ["Si", 0.7389, 0.2307, 0.4369], ["Si", 0.5235, 0.5163, 0.4382], ["Si", 0.7299, 0.7279, 0.4229], ["Si", 0.1298, 0.3797, 0.3975], ["Si", 0.3824, 0.1259, 0.3899], ["Si", 0.1319, 0.8749, 0.3857], ["Si", 0.3782, 0.6297, 0.3961], ["Si", 0.6286, 0.3737, 0.3933], ["Si", 0.8806, 0.1253, 0.3929], ["Si", 0.6177, 0.8802, 0.3898], ["Si", 0.8831, 0.6199, 0.3876], ["Si", 0.0031, 0.2561, 0.35], ["Si", 0.2574, 0.0028, 0.3458], ["Si", 0.0011, 0.7517, 0.3454], ["Si", 0.2536, 0.5015, 0.3508], ["Si", 0.5035, 0.2544, 0.3475], ["Si", 0.7534, 0.0018, 0.3482], ["Si", 0.4954, 0.7502, 0.3479], ["Si", 0.7511, 0.4954, 0.3473], ["Si", 0.125, 0.125, 0.3039], ["Si", 0.375, 0.375, 0.3039], ["Si", 0.125, 0.625, 0.3039], ["Si", 0.375, 0.875, 0.3039], ["Si", 0.625, 0.125, 0.3039], ["Si", 0.875, 0.375, 0.3039], ["Si", 0.625, 0.625, 0.3039], ["Si", 0.875, 0.875, 0.3039], ["Si", 0.0, 0.0, 0.2605], ["Si", 0.25, 0.25, 0.2605], ["Si", 0.0, 0.5, 0.2605], ["Si", 0.25, 0.75, 0.2605], ["Si", 0.5, 0.0, 0.2605], ["Si", 0.75, 0.25, 0.2605], ["Si", 0.5, 0.5, 0.2605], ["Si", 0.75, 0.75, 0.2605], ["Si", 0.125, 0.375, 0.217], ["Si", 0.375, 0.125, 0.217], ["Si", 0.125, 0.875, 0.217], ["Si", 0.375, 0.625, 0.217], ["Si", 0.625, 0.375, 0.217], ["Si", 0.875, 0.125, 0.217], ["Si", 0.625, 0.875, 0.217], ["Si", 0.875, 0.625, 0.217], ["Si", 0.0, 0.25, 0.1736], ["Si", 0.25, 0.0, 0.1736], ["Si", 0.0, 0.75, 0.1736], ["Si", 0.25, 0.5, 0.1736], ["Si", 0.5, 0.25, 0.1736], ["Si", 0.75, 0.0, 0.1736], ["Si", 0.5, 0.75, 0.1736], ["Si", 0.75, 0.5, 0.1736], ["Si", 0.125, 0.125, 0.1302], ["Si", 0.375, 0.375, 0.1302], ["Si", 0.125, 0.625, 0.1302], ["Si", 0.375, 0.875, 0.1302], ["Si", 0.625, 0.125, 0.1302], ["Si", 0.875, 0.375, 0.1302], ["Si", 0.625, 0.625, 0.1302], ["Si", 0.875, 0.875, 0.1302], ["Si", 0.9939, 0.9997, 0.0856], ["Si", 0.2493, 0.2566, 0.0865], ["Si", 0.9967, 0.5015, 0.0851], ["Si", 0.2449, 0.7574, 0.0865], ["Si", 0.4996, 0.9991, 0.0869], ["Si", 0.7454, 0.2545, 0.0846], ["Si", 0.4943, 0.5015, 0.0858], ["Si", 0.7519, 0.7521, 0.0854], ["Si", 0.1293, 0.3845, 0.0408], ["Si", 0.3731, 0.1254, 0.0455], ["Si", 0.1171, 0.8758, 0.0409], ["Si", 0.3692, 0.6336, 0.0436], ["Si", 0.6132, 0.3764, 0.04], ["Si", 0.8696, 0.1253, 0.0407], ["Si", 0.6297, 0.8819, 0.0416], ["Si", 0.8699, 0.6251, 0.04], ["Si", 0.0166, 0.2375, 0.0025], ["Si", 0.2216, 0.0322, 0.0032], ["Si", 0.0151, 0.7287, 0.996], ["Si", 0.2335, 0.534, 0.9956], ["Si", 0.5082, 0.2229, 0.9978], ["Si", 0.7256, 0.0231, 0.9932], ["Si", 0.5111, 0.7448, 0.0023], ["Si", 0.712, 0.5287, 0.9981], ["Sm", 0.175, 0.22, 0.69], ["Sm", 0.9052, 0.2816, 0.7465], ["Al", 0.3895, 0.9323, 0.9279], ["O", 0.7877, 0.3343, 0.8041], ["Sm", 0.4385, 0.2458, 0.6251], ["O", 0.5718, 0.5089, 0.6734], ["O", 0.3105, 0.6025, 0.6816], ["O", 0.4384, 0.8835, 0.7088], ["O", 0.0829, 0.396, 0.7158], ["O", 0.4596, 0.9034, 0.8101], ["O", 0.121, 0.1364, 0.9898], ["O", 0.9791, 0.4855, 0.6146], ["O", 0.6887, 0.2077, 0.5663], ["Al", 0.876, 0.3207, 0.9154], ["Al", 0.5115, 0.7696, 0.5693], ["Al", 0.3228, 0.9906, 0.7039], ["Sm", 0.4469, 0.2492, 0.757], ["O", 0.8058, 0.447, 0.5515], ["O", 0.9337, 0.7425, 0.5351], ["O", 0.9609, 0.2482, 0.8722], ["Sm", 0.6607, 0.5087, 0.7726], ["O", 0.4272, 0.1622, 0.8314], ["Sm", 0.8543, 0.8528, 0.7072], ["O", 0.5384, 0.3807, 0.8101], ["Sm", 0.6424, 0.2273, 0.8379], ["O", 0.6819, 0.9695, 0.6974], ["O", 0.2687, 0.3287, 0.7903], ["O", 0.7877, 0.2835, 0.482], ["Al", 0.0332, 0.1056, 0.8667], ["O", 0.7986, 0.9561, 0.5321], ["O", 0.715, 0.0363, 0.8507], ["O", 0.7747, 0.6236, 0.6285], ["O", 0.6706, 0.6979, 0.7987], ["O", 0.6388, 0.1218, 0.4497], ["Al", 0.714, 0.7317, 0.8514], ["Sm", 0.5325, 0.9481, 0.6462], ["Sm", 0.3075, 0.6022, 0.6101], ["O", 0.136, 0.1147, 0.4449], ["O", 0.0014, 0.9404, 0.4733], ["O", 0.9233, 0.9054, 0.6413], ["O", 0.7592, 0.468, 0.9544], ["O", 0.9352, 0.2315, 0.5622], ["Al", 0.9048, 0.8899, 0.9177], ["O", 0.7186, 0.2904, 0.8977], ["O", 0.2155, 0.565, 0.7747], ["O", 0.8086, 0.4596, 0.7166], ["O", 0.5384, 0.7412, 0.6265], ["O", 0.4707, 0.9293, 0.571], ["Sm", 0.7945, 0.1458, 0.6265], ["O", 0.4664, 0.5294, 0.7517], ["O", 0.6083, 0.8172, 0.8832], ["O", 0.4785, 0.4644, 0.4832], ["O", 0.7594, 0.9646, 0.9427], ["Al", 0.915, 0.3723, 0.8384], ["Sm", 0.1204, 0.9341, 0.6314], ["O", 0.9585, 0.5029, 0.4842], ["O", 0.2595, 0.8268, 0.479], ["O", 0.6163, 0.1228, 0.9825], ["O", 0.6571, 0.7256, 0.5483], ["O", 0.6937, 0.9778, 0.6055], ["O", 0.527, 0.4566, 0.9079], ["O", 0.0176, 0.3941, 0.7978], ["O", 0.9999, 0.0083, 0.9072], ["O", 0.051, 0.151, 0.7369], ["Sm", 0.0375, 0.4286, 0.5492], ["O", 0.3798, 0.6715, 0.8518], ["O", 0.305, 0.2351, 0.481], ["O", 0.6162, 0.3081, 0.7236], ["O", 0.8433, 0.8336, 0.8651], ["Sm", 0.7707, 0.6094, 0.5089], ["Sm", 0.6173, 0.0404, 0.5399], ["Sm", 0.1712, 0.7328, 0.5341], ["Sm", 0.3733, 0.5029, 0.8162], ["O", 0.5896, 0.1011, 0.7613], ["O", 0.6959, 0.7262, 0.7053], ["Al", 0.8371, 0.9545, 0.8238], ["O", 0.1236, 0.6306, 0.9819], ["Sm", 0.5971, 0.8749, 0.7572], ["O", 0.3976, 0.4243, 0.5982], ["O", 0.4243, 0.1847, 0.5581], ["O", 0.1274, 0.6444, 0.4521], ["O", 0.3118, 0.5007, 0.9527], ["Al", 0.2866, 0.2451, 0.8402], ["O", 0.0691, 0.1516, 0.6343], ["O", 0.0138, 0.7073, 0.7103], ["O", 0.2212, 0.8352, 0.7909], ["O", 0.9714, 0.038, 0.8194], ["O", 0.1456, 0.021, 0.5642], ["O", 0.2803, 0.9913, 0.9589], ["O", 0.7543, 0.3594, 0.6349], ["Al", 0.8884, 0.8667, 0.5002], ["O", 0.5904, 0.1555, 0.6571], ["O", 0.1988, 0.5365, 0.5461], ["Al", 0.818, 0.4803, 0.6066], ["Sm", 0.9689, 0.538, 0.6829], ["O", 0.1776, 0.9185, 0.7023], ["Al", 0.6564, 0.9642, 0.8975], ["O", 0.7981, 0.7773, 0.4658], ["Al", 0.147, 0.4239, 0.7686], ["O", 0.4544, 0.8052, 0.9566], ["Al", 0.689, 0.3918, 0.6842], ["O", 0.335, 0.0707, 0.6541], ["Al", 0.4362, 0.0121, 0.8505], ["Al", 0.7978, 0.2838, 0.5373], ["O", 0.4756, 0.994, 0.4836], ["Al", 0.6958, 0.4567, 0.9027], ["O", 0.6781, 0.5971, 0.8769], ["Al", 0.0811, 0.167, 0.5779], ["O", 0.6434, 0.6166, 0.4477], ["O", 0.1688, 0.759, 0.6032], ["O", 0.8034, 0.9056, 0.7726], ["O", 0.3626, 0.3382, 0.6925], ["O", 0.3246, 0.911, 0.8759], ["Sm", 0.5031, 0.6553, 0.9082], ["O", 0.1734, 0.2835, 0.5567], ["O", 0.3128, 0.3648, 0.8748], ["Sm", 0.3153, 0.0532, 0.5246], ["O", 0.8108, 0.1835, 0.6967], ["Sm", 0.8105, 0.8232, 0.5895], ["Sm", 0.3522, 0.377, 0.532], ["Sm", 0.1409, 0.0252, 0.7795], ["Al", 0.3337, 0.8119, 0.8301], ["Al", 0.6606, 0.1326, 0.7107], ["O", 0.9487, 0.7817, 0.9539], ["O", 0.9536, 0.2911, 0.9606], ["O", 0.8699, 0.4576, 0.8823], ["Al", 0.3906, 0.3851, 0.9242], ["O", 0.3787, 0.6953, 0.5551], ["O", 0.5076, 0.0281, 0.9026], ["O", 0.3002, 0.1102, 0.7405], ["O", 0.1796, 0.1286, 0.8426], ["Sm", 0.2094, 0.7232, 0.7302], ["Al", 0.6383, 0.6546, 0.6597], ["O", 0.6058, 0.6369, 0.9811], ["O", 0.4302, 0.2637, 0.9566], ["Al", 0.419, 0.4939, 0.6996]]}, "structure_after_r2scan": {"lattice_angstrom": [[10.88, 0.0, 0.0], [0.0, 10.88, 0.0], [0.0, 0.0, 31.328]], "sites_fractional": [["Si", 0.0284, 0.018, 0.4303], ["Si", 0.2344, 0.2303, 0.4309], ["Si", 0.0161, 0.5354, 0.4373], ["Si", 0.2224, 0.7485, 0.4354], ["Si", 0.5153, 0.0263, 0.4337], ["Si", 0.729, 0.2276, 0.4371], ["Si", 0.5242, 0.5152, 0.4328], ["Si", 0.7355, 0.7318, 0.4238], ["Si", 0.1214, 0.3827, 0.3949], ["Si", 0.3759, 0.1272, 0.388], ["Si", 0.127, 0.8777, 0.3863], ["Si", 0.3702, 0.6292, 0.396], ["Si", 0.6274, 0.3706, 0.3908], ["Si", 0.877, 0.1296, 0.3933], ["Si", 0.6209, 0.8829, 0.3904], ["Si", 0.8812, 0.6241, 0.386], ["Si", 0.0002, 0.255, 0.3488], ["Si", 0.2544, 0.0006, 0.3451], ["Si", 0.002, 0.7528, 0.3446], ["Si", 0.2512, 0.5013, 0.3495], ["Si", 0.5013, 0.2517, 0.3461], ["Si", 0.7538, 0.0029, 0.348], ["Si", 0.4971, 0.7497, 0.3487], ["Si", 0.7512, 0.4957, 0.3463], ["Si", 0.125, 0.125, 0.3039], ["Si", 0.375, 0.375, 0.3039], ["Si", 0.125, 0.625, 0.3039], ["Si", 0.375, 0.875, 0.3039], ["Si", 0.625, 0.125, 0.3039], ["Si", 0.875, 0.375, 0.3039], ["Si", 0.625, 0.625, 0.3039], ["Si", 0.875, 0.875, 0.3039], ["Si", 0.0, 0.0, 0.2605], ["Si", 0.25, 0.25, 0.2605], ["Si", 0.0, 0.5, 0.2605], ["Si", 0.25, 0.75, 0.2605], ["Si", 0.5, 0.0, 0.2605], ["Si", 0.75, 0.25, 0.2605], ["Si", 0.5, 0.5, 0.2605], ["Si", 0.75, 0.75, 0.2605], ["Si", 0.125, 0.375, 0.217], ["Si", 0.375, 0.125, 0.217], ["Si", 0.125, 0.875, 0.217], ["Si", 0.375, 0.625, 0.217], ["Si", 0.625, 0.375, 0.217], ["Si", 0.875, 0.125, 0.217], ["Si", 0.625, 0.875, 0.217], ["Si", 0.875, 0.625, 0.217], ["Si", 0.0, 0.25, 0.1736], ["Si", 0.25, 0.0, 0.1736], ["Si", 0.0, 0.75, 0.1736], ["Si", 0.25, 0.5, 0.1736], ["Si", 0.5, 0.25, 0.1736], ["Si", 0.75, 0.0, 0.1736], ["Si", 0.5, 0.75, 0.1736], ["Si", 0.75, 0.5, 0.1736], ["Si", 0.125, 0.125, 0.1302], ["Si", 0.375, 0.375, 0.1302], ["Si", 0.125, 0.625, 0.1302], ["Si", 0.375, 0.875, 0.1302], ["Si", 0.625, 0.125, 0.1302], ["Si", 0.875, 0.375, 0.1302], ["Si", 0.625, 0.625, 0.1302], ["Si", 0.875, 0.875, 0.1302], ["Si", 0.9942, 0.9992, 0.0857], ["Si", 0.2507, 0.2554, 0.0877], ["Si", 0.9995, 0.5005, 0.0862], ["Si", 0.2446, 0.756, 0.0874], ["Si", 0.5003, 0.9987, 0.0883], ["Si", 0.7465, 0.2524, 0.0854], ["Si", 0.4953, 0.4997, 0.0869], ["Si", 0.7542, 0.751, 0.0871], ["Si", 0.1346, 0.3851, 0.0426], ["Si", 0.3729, 0.1228, 0.0476], ["Si", 0.1174, 0.873, 0.0419], ["Si", 0.3695, 0.631, 0.0455], ["Si", 0.6145, 0.374, 0.042], ["Si", 0.8709, 0.1261, 0.0408], ["Si", 0.6315, 0.8805, 0.0447], ["Si", 0.8736, 0.6254, 0.0426], ["Si", 0.0223, 0.2401, 0.0052], ["Si", 0.2219, 0.0294, 0.0056], ["Si", 0.0183, 0.7243, 0.9975], ["Si", 0.239, 0.5317, 0.9963], ["Si", 0.5094, 0.2196, 0.0014], ["Si", 0.7237, 0.0197, 0.9964], ["Si", 0.5129, 0.7435, 0.0068], ["Si", 0.7149, 0.5297, 0.0035], ["Sm", 0.1684, 0.198, 0.6917], ["Sm", 0.8606, 0.2172, 0.7552], ["Al", 0.3878, 0.9267, 0.9315], ["O", 0.7621, 0.3113, 0.8152], ["Sm", 0.4362, 0.198, 0.6208], ["O", 0.569, 0.4557, 0.6799], ["O", 0.302, 0.5581, 0.685], ["O", 0.397, 0.8237, 0.7103], ["O", 0.0917, 0.378, 0.715], ["O", 0.4392, 0.8699, 0.8109], ["O", 0.1225, 0.1349, 0.9932], ["O", 0.9769, 0.4529, 0.613], ["O", 0.6724, 0.1672, 0.5666], ["Al", 0.8884, 0.3215, 0.9189], ["Al", 0.5208, 0.6977, 0.5699], ["Al", 0.3072, 0.9549, 0.7076], ["Sm", 0.4496, 0.2018, 0.7589], ["O", 0.7931, 0.4077, 0.5543], ["O", 0.9655, 0.744, 0.537], ["O", 0.9657, 0.2486, 0.8755], ["Sm", 0.6599, 0.493, 0.7717], ["O", 0.4165, 0.1271, 0.833], ["Sm", 0.8533, 0.845, 0.7091], ["O", 0.524, 0.3518, 0.8069], ["Sm", 0.604, 0.2365, 0.8591], ["O", 0.6562, 0.8943, 0.6937], ["O", 0.2499, 0.2965, 0.7936], ["O", 0.7724, 0.2797, 0.4837], ["Al", 0.0176, 0.0997, 0.8677], ["O", 0.793, 0.9241, 0.5336], ["O", 0.6909, 0.0363, 0.8532], ["O", 0.7715, 0.5741, 0.6347], ["O", 0.6685, 0.6689, 0.8072], ["O", 0.6274, 0.1206, 0.4489], ["Al", 0.7038, 0.7233, 0.8576], ["Sm", 0.5058, 0.8906, 0.6426], ["Sm", 0.3041, 0.5659, 0.6144], ["O", 0.1374, 0.1168, 0.4471], ["O", 0.986, 0.9441, 0.4719], ["O", 0.917, 0.8904, 0.6392], ["O", 0.7707, 0.4765, 0.9605], ["O", 0.922, 0.1934, 0.5613], ["Al", 0.8963, 0.8847, 0.921], ["O", 0.7299, 0.2883, 0.9119], ["O", 0.1953, 0.5335, 0.7785], ["O", 0.8026, 0.4079, 0.721], ["O", 0.5287, 0.6725, 0.629], ["O", 0.4686, 0.8496, 0.5702], ["Sm", 0.7971, 0.0869, 0.6244], ["O", 0.4583, 0.5266, 0.7537], ["O", 0.5879, 0.8153, 0.8827], ["O", 0.5261, 0.4654, 0.4821], ["O", 0.7521, 0.9555, 0.9464], ["Al", 0.9002, 0.3591, 0.8399], ["Sm", 0.1219, 0.9149, 0.6327], ["O", 0.9468, 0.4911, 0.4809], ["O", 0.2528, 0.8244, 0.4786], ["O", 0.6147, 0.1184, 0.9858], ["O", 0.6677, 0.6638, 0.5503], ["O", 0.6794, 0.9222, 0.6049], ["O", 0.5309, 0.4318, 0.9041], ["O", 0.989, 0.3674, 0.7949], ["O", 0.9862, 0.0044, 0.9087], ["O", 0.0389, 0.1352, 0.7394], ["Sm", 0.0269, 0.3977, 0.5441], ["O", 0.3623, 0.6471, 0.8559], ["O", 0.3054, 0.2615, 0.475], ["O", 0.6409, 0.2351, 0.725], ["O", 0.8239, 0.8372, 0.8698], ["Sm", 0.734, 0.5415, 0.5001], ["Sm", 0.5937, 0.9916, 0.5385], ["Sm", 0.1714, 0.7234, 0.5357], ["Sm", 0.3592, 0.4767, 0.8174], ["O", 0.5551, 0.0295, 0.7513], ["O", 0.689, 0.6609, 0.714], ["Al", 0.8113, 0.9541, 0.8262], ["O", 0.1286, 0.628, 0.9826], ["Sm", 0.5742, 0.8166, 0.7567], ["O", 0.3874, 0.3812, 0.5977], ["O", 0.4181, 0.1203, 0.5573], ["O", 0.1205, 0.6405, 0.4523], ["O", 0.3199, 0.4968, 0.953], ["Al", 0.2774, 0.2127, 0.8422], ["O", 0.0672, 0.13, 0.6316], ["O", 0.0045, 0.6843, 0.7102], ["O", 0.1991, 0.8035, 0.7972], ["O", 0.9395, 0.0482, 0.82], ["O", 0.1337, 0.9904, 0.5617], ["O", 0.2776, 0.9897, 0.9609], ["O", 0.7631, 0.312, 0.6396], ["Al", 0.8933, 0.8476, 0.501], ["O", 0.5884, 0.1025, 0.6553], ["O", 0.1877, 0.5159, 0.5465], ["Al", 0.8156, 0.4358, 0.6088], ["Sm", 0.9556, 0.5067, 0.6852], ["O", 0.1529, 0.8998, 0.708], ["Al", 0.6502, 0.9547, 0.9005], ["O", 0.8012, 0.7457, 0.4704], ["Al", 0.1285, 0.3912, 0.7701], ["O", 0.4547, 0.8039, 0.9619], ["Al", 0.687, 0.3417, 0.6871], ["O", 0.323, 0.0257, 0.6561], ["Al", 0.4436, 0.9776, 0.852], ["Al", 0.7817, 0.2465, 0.539], ["O", 0.4575, 0.9835, 0.4785], ["Al", 0.7072, 0.4576, 0.9097], ["O", 0.6779, 0.6052, 0.892], ["Al", 0.0709, 0.1368, 0.5752], ["O", 0.6343, 0.6229, 0.4379], ["O", 0.1945, 0.74, 0.6064], ["O", 0.7836, 0.8898, 0.7768], ["O", 0.3681, 0.3026, 0.6985], ["O", 0.3278, 0.8868, 0.881], ["Sm", 0.485, 0.6425, 0.913], ["O", 0.1652, 0.2423, 0.5483], ["O", 0.3157, 0.3291, 0.8778], ["Sm", 0.2765, 0.0608, 0.5124], ["O", 0.812, 0.0764, 0.7008], ["Sm", 0.815, 0.7775, 0.5882], ["Sm", 0.3613, 0.4021, 0.5282], ["Sm", 0.1245, 0.9973, 0.7817], ["Al", 0.3148, 0.7876, 0.835], ["Al", 0.6489, 0.0637, 0.707], ["O", 0.9497, 0.7767, 0.9558], ["O", 0.9744, 0.3049, 0.9629], ["O", 0.8648, 0.4538, 0.8832], ["Al", 0.3902, 0.371, 0.9253], ["O", 0.4029, 0.6072, 0.5514], ["O", 0.5028, 0.0229, 0.9062], ["O", 0.2868, 0.0763, 0.743], ["O", 0.1657, 0.1015, 0.8459], ["Sm", 0.2063, 0.6938, 0.7323], ["Al", 0.6356, 0.6029, 0.6651], ["O", 0.605, 0.6326, 0.987], ["O", 0.4316, 0.2575, 0.96], ["Al", 0.4133, 0.4589, 0.7047]]}, "definitions": "The barrier for holes is the channel's valence edge less the insulator's, and that for electrons is the insulator's conduction edge less the channel's. By our own rule, the glass's valence edge passes over one filled level for every 20 anions, which in oxides usually puts it 0.2 to 0.7 eV under the highest, and with nitrogen can put it further. Its conduction edge passes over up to as many empty levels that are spread over fewer than ten atoms.", "run_times": ["r²SCAN and HSE06 on the channel's crystal in our DFT code (8 atoms): 26 s on 16 vCPUs (Intel Xeon).", "melt, quench and vibrations of the glass with PET-MAD, 6 runs (105 atoms): 2,243 to 2,611 s each on 4 vCPUs (AMD EPYC).", "r²SCAN relaxation of the glass in our DFT code, 6 runs (105 atoms): 200 to 678 s each on 16 vCPUs (AMD EPYC, Intel Xeon).", "levels of the glass in our DFT code, once with HSE06 and twice with dielectric-dependent PBE0, 6 runs (105 atoms): 163 to 250 s each on 16 vCPUs (AMD EPYC).", "melt and quench of the insulator on the channel with PET-MAD, 10 runs (224 atoms): 530 to 1,203 s each on 16 vCPUs (AMD EPYC, Intel Xeon).", "r²SCAN relaxation of the stack in our DFT code, 10 runs (224 atoms): 123 to 314 s each on 16 vCPUs (AMD EPYC, Intel Xeon)."]}